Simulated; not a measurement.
{"formula": "Ba4Sn3VO12", "space_group": "I4/mmm", "property": "magnetic ordering temperature, exchange couplings and magnons", "method": {"name": "r²SCAN+U (U = 1 eV on V) fit to collinear orders' energies, with a classical Monte Carlo", "program": "The DFT code and UppASD 6.0.2", "known_error": "On oxides and fluorides with a U it was mostly too low, and came within a quarter of the measured ordering temperature for 7 of 9 in our first test but only 1 of 11 in a second, where it gave 0.1 to 2 times the measured one, and it was far too high for a ferromagnetic iodide."}, "notes": ["These values belong to the calculated collinear order, which may well not be the real one, and another order would have others.", "The couplings are from the energies of collinear orders, with the relaxed crystal held. 6 runs were made, in cells of up to 40 atoms. The k-meshes have 18 to 27 points.", "The model leaves out anisotropy, which can hold a collinear order against a small gain.", "The Curie–Weiss temperature is much rougher than an ordering temperature, and can have the wrong sign where couplings compete.", "A coupling's neighbours are the number of such pairs that an atom of its first site has, on average.", "With the same couplings, quantum spins S would have mean-field and Curie–Weiss temperatures (S + 1)/S times as large as these classical ones.", "With a U the couplings and magnons may still be too strong. Classical spins order too low, which can hide that in the temperature.", "The values leave out spin–orbit coupling.", "The remaining notes are on the crystal's structure and ground state.", "r²SCAN+U can choose the wrong magnetic order, or give one to a crystal that really has none.", "A U can give moments to a compound with one d electron that really has none, as it does the metal SrVO₃, and VO₂, whose ions really pair.", "With a U, an order of the d orbitals can distort a crystal far more than it really does."], "caution": "Some of these results are doubtful; see the notes after them.", "values": {"curie_temperature_K": null, "mean_field_temperature_K": null, "curie_weiss_temperature_K": -0.38, "model_keeps_the_order": false, "magnon_bandwidth_meV": null, "mean_spins_with_what_they_induce_μB": {"V": 1.0}, "chief_couplings": [{"pair": "V–V", "distance_Å": 7.08, "neighbours": 8, "J_meV": 0.0}, {"pair": "V–V", "distance_Å": 8.12, "neighbours": 2, "J_meV": -0.01}, {"pair": "V–V", "distance_Å": 8.21, "neighbours": 4, "J_meV": -0.03}]}, "structure": {"cell": {"a": 8.209, "c": 8.122}, "sites": [["Ba", "8f", 0.25, 0.25, 0.25], ["Sn", "2a", 0, 0, 0], ["Sn", "4c", 0, 0.5, 0], ["V", "2b", 0, 0, 0.5], ["O", "4d", 0, 0.5, 0.25], ["O", "4e", 0, 0, 0.265], ["O", "8i", 0.2476, 0, 0], ["O", "8j", 0.2535, 0.5, 0]], "relaxed_in": "r²SCAN+U (U = 1 eV on V)", "starting_structure": "a calculated one from the Alexandria database"}, "ground_state": {"method": "r²SCAN+U", "program": "dft", "energy_above_hull_meV_per_atom": 49, "magnetic_order": "ferromagnetic", "kind_of_order_is_decided_in_this_method": false}, "notes_on_the_results": {"notes": ["They are fitted to E = −Σ J e·e over pairs of unit vectors, so a positive J favours parallel spins. There are 3 couplings, out to 8.2 Å, which take in those of longer bonds. They have as many terms as there are energies, so nothing tests the fit. One of the orders lies 0.10 meV per spin below the calculated order.", "All of one atom's couplings add up to: V −0.10 meV.", "Cooled in UppASD, the model ends in a spiral with a period of about 9.4 Å, 0.11 meV per spin below this order. In that state the V–V pairs at 8.12 Å that are parallel in this order have a mean cosine of −1.00, and the V–V pairs at 8.21 Å that are parallel in this order have a mean cosine of −1.00.", "In a classical Monte Carlo (UppASD) the cooled state orders at 0.30 K, against 0.45 K in mean field. Since that state isn't the collinear order that was calculated, neither of its temperatures is given as a value. The order's stiffness depends on distant couplings, which stand in for all longer ones, so the Monte Carlo's figure is rough.", "The remaining notes are on the crystal's structure and ground state.", "The crystal's relaxation began in space group Im-3m with 20 atoms in the primitive cell, and didn't keep that symmetry.", "The magnetic order is undecided, since the lowest states are too close to rank with confidence. The spins lie 7.1 Å or more apart and hardly couple, so they would be paramagnetic at all but the lowest temperatures.", "The gap depends on the order: in r²SCAN+U and on the same k-points, another state, with opposed spins and no net moment, has a gap that is 0.08 eV wider."]}, "run_times": {"this_property": ["r²SCAN+U single point, 6 runs (40 atoms, spin-polarised): from 11 s (18 k-points) to 20 s (3×3×3 k-mesh) on 16 vCPUs, summing to 89 s.", "UppASD, classical Heisenberg Monte Carlo temperature scan with the model's ground state (1 spin and 7 couplings per cell, supercells of some thousands of spins): 33 s on 16 vCPUs (AMD EPYC).", "Together these used 33 vCPU-minutes."]}}